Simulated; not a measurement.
{"formula": "Sr4Ti3O10", "space_group": "I4/mmm", "property": "core-level binding energy in X-ray photoemission", "of": {"line": "Ti 2p3/2"}, "method": {"name": "HSE06 without the valence electrons' spin–orbit coupling, with a core electron taken out of one atom in a supercell of 136 atoms, and the valence electrons relaxed (ΔSCF)", "program": "dft", "known_error": "In our tests without moments, this calculation in HSE06 missed 25 measured lines of B to Ti by 0.45 eV on average, mostly on the low side."}, "notes": ["The hole leaves the supercell charged. The DFT code adds 0.33 eV for its periodic images, with the electrons' permittivity of 5.0 to 5.2 that it gives in r²SCAN.", "Counted from the valence band's top, an energy tells as much of that top as of the atom's charge, and a spectrum that is counted from the Fermi level would lie higher.", "The sites of Ti are numbered as the structure lists them, and a value without a site is the mean over its atoms.", "The energies are the calculation's own, with no measured line to set their scale. In the supercell, the DFT code's search for a lower state of the electrons was off. Satellites, vibrations and surfaces are left out.", "The remaining notes are on the crystal's structure and ground state.", "The gap in r²SCAN is typically 20 to 30% too narrow, by our tests."], "values": {"binding_energy_from_the_valence_band_top_eV": 455.45, "binding_energy_from_the_valence_band_top_by_site_eV": {"Ti1": 455.38, "Ti2": 455.49}, "counted_from": "the valence band's top"}, "structure": {"cell": {"a": 3.905, "c": 28.145}, "sites": [["Sr", "4e", 0, 0, 0.2976], ["Sr", "4e", 0, 0, 0.4315], ["Ti", "2a", 0, 0, 0], ["Ti", "4e", 0, 0, 0.1401], ["O", "4c", 0, 0.5, 0], ["O", "4e", 0, 0, 0.0694], ["O", "4e", 0, 0, 0.2093], ["O", "8g", 0, 0.5, 0.1389]], "relaxed_in": "r²SCAN", "starting_structure": "a calculated one from the Materials Project"}, "ground_state": {"method": "r²SCAN", "program": "dft", "energy_above_hull_meV_per_atom": 0, "magnetic_order": "none"}, "notes_on_the_results": {"notes": ["The same calculation in plain r²SCAN gives a mean of 458.19 eV. Part of that difference is the core's own, and alike in all of the element's crystals."]}, "run_times": {"this_property": ["HSE06 single point (17 atoms, 32 k-points): 14 s on 16 vCPUs (AMD EPYC).", "r²SCAN DFPT permittivity and Born charges with their ground state (17 atoms, 81 k-points, 81-point k-mesh for the density and further k-points of its own for the field's response): 18 s on 16 vCPUs (AMD EPYC).", "pydefect, image-charge correction: 3 s on 4 vCPUs (AMD EPYC).", "HSE06 ΔSCF core-level binding energy from a ground state and a spin-polarised core-hole run, 2 runs (136 atoms, 4 k-points): 73 min to 1.8 h each on 32 vCPUs (Intel Xeon).", "r²SCAN single point (17 atoms, 32 k-points): 9 s on 4 vCPUs (AMD EPYC).", "r²SCAN ΔSCF core-level binding energy from a ground state and a spin-polarised core-hole run, 2 runs (136 atoms, 4 k-points): 2.0 to 4.5 min each on 16 vCPUs (AMD EPYC).", "Together these used 98 vCPU-hours."]}}